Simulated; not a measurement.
{"formula": "Bi12GeO20", "space_group": "I23", "property": "phonon spectrum", "method": {"name": "harmonic phonons by finite displacements in r²SCAN", "program": "The DFT code for the forces and phonopy 4.13 for the interpolation, with our own scripts for the force constants and sums", "known_error": "In our tests of r²SCAN on insulators without moments, the highest optical frequency at Γ, without any longitudinal shift, was typically 1.3% from the measured one (91 crystals) and the entropy at 298 K 1.2% (62), with nine in ten within about 6 and 4%, but one soft polar mode was 30% too low."}, "notes": ["The force constants are from frozen waves at 3 distinct wavevectors, on a superlattice that is at least 17 Å across.", "The LO–TO splitting is from Born charges and ε∞ found by perturbation theory with r²SCAN.", "The sums over the modes are given whether or not the crystal survives to each temperature, and leave out anharmonicity and thermal expansion.", "An instability between the calculated wavevectors could be missed, as could a weak one to a uniform strain.", "The Debye temperature is that of a Debye spectrum with the same mean frequency, and can lie far from the usual one, which rests on the sound waves.", "The dispersion's lines are in the reciprocal axes of the conventional cell, and run from Γ up to the wave that doubles the primitive cell. A point with * is interpolated, which is least sure for the lowest branches, and can make a real mode imaginary. At ζ = 0 the longitudinal modes have their shift for that direction. Only the lowest and the highest modes are listed, and … stands for the rest.", "The vibrations are calculated without spin–orbit coupling, which can shift them with such heavy atoms.", "The remaining notes are on the crystal's structure and ground state.", "With spin–orbit coupling a gap in r²SCAN is usually too narrow, so it needn't be nearer the real one than the gap without."], "caution": "The crystal's structure or ground state is in some doubt; see the notes after the results.", "values": {"has_imaginary_modes": false, "highest_frequency_cm-1": 709, "optical_frequencies_at_gamma_cm-1": [45, 45, 45, 50, 50, 50, 56, 56, 56, 64, 67, 67, 87, 87, 88, 88, 88, 88, 98, 98, 98, 103, 103, 103, 112, 112, 112, 120, 120, 120, 129, 129, 129, 129, 129, 144, 166, 169, 169, 169, 189, 189, 189, 204, 204, 204, 231, 231, 231, 235, 235, 272, 272, 272, 273, 300, 300, 302, 302, 302, 328, 337, 337, 337, 358, 358, 358, 360, 360, 381, 381, 381, 455, 455, 459, 459, 459, 488, 488, 488, 526, 526, 526, 551, 571, 571, 571, 604, 604, 604, 628, 628, 674, 674, 674, 709], "frequencies_at_zone_boundary_cm-1": {"H": [26, 26, 26, 43, 43, 43, 49, 49, 58, 58, 58, 67, 67, 67, 83, 83, 83, 92, 92, 94, 99, 99, 99, 104, 104, 104, 111, 116, 116, 116, 117, 117, 123, 123, 123, 127, 127, 127, 136, 136, 136, 142, 181, 193, 193, 193, 201, 201, 201, 218, 218, 262, 262, 262, 276, 276, 277, 277, 277, 308, 308, 308, 338, 338, 338, 346, 346, 346, 346, 348, 348, 388, 388, 388, 393, 445, 445, 445, 475, 475, 475, 495, 495, 546, 546, 546, 554, 554, 554, 607, 607, 607, 610, 610, 651, 674, 674, 674, 709], "N": [33, 34, 36, 39, 44, 48, 48, 52, 52, 56, 59, 64, 65, 72, 72, 74, 80, 81, 82, 89, 94, 97, 102, 103, 106, 106, 108, 108, 116, 117, 120, 123, 124, 126, 129, 131, 134, 134, 139, 152, 153, 167, 172, 177, 186, 194, 202, 203, 216, 226, 235, 239, 244, 257, 264, 273, 275, 282, 287, 298, 308, 313, 324, 326, 337, 340, 348, 352, 355, 364, 368, 374, 380, 383, 387, 448, 454, 460, 462, 472, 481, 494, 501, 533, 538, 556, 556, 572, 589, 591, 597, 602, 606, 624, 629, 674, 676, 684, 709]}, "dispersion_cm-1": {"(ζ, 0, 0)": {"ζ = 0": [0, 0, 0, 45, 45, 46, 50, 50, 53, 56, 56, 56, 64, 67, 67, 87, 87, 88, 88, 88, 88, 98, 98, 100, 103, 103, "…", 620, 628, 628, 674, 674, 687, 709], "ζ = 1/2*": [23, 26, 35, 35, 43, 48, 49, 51, 52, 54, 60, 62, 64, 66, 75, "…", 640, 671, 676, 684, 709], "ζ = 1": [26, 26, 26, 43, 43, 43, 49, 49, 58, 58, 58, 67, 67, 67, 83, 83, 83, 92, 92, 94, 99, 99, 99, 104, 104, 104, 111, 116, 116, 116, 117, 117, 123, 123, 123, 127, 127, 127, "…", 607, 607, 607, 610, 610, 651, 674, 674, 674, 709]}, "(ζ, ζ, 0)": {"ζ = 0": [0, 0, 0, 45, 45, 46, 50, 50, 53, 56, 56, 56, 64, 67, 67, 87, 87, 88, 88, 88, 88, 98, 98, 100, 103, 103, "…", 620, 628, 628, 674, 674, 687, 709], "ζ = 1/4*": [19, 24, 36, 37, 41, 46, 49, 51, 53, 55, 58, 60, 62, 66, 69, "…", 628, 672, 677, 686, 709], "ζ = 1/2": [33, 34, 36, 39, 44, 48, 48, 52, 52, 56, 59, 64, 65, 71, 72, "…", 629, 674, 676, 684, 709]}, "(ζ, ζ, ζ)": {"ζ = 0": [0, 0, 0, 45, 45, 46, 50, 50, 53, 56, 56, 56, 64, 67, 67, 87, 87, 88, 88, 88, 88, 98, 98, 100, 103, 103, "…", 620, 628, 628, 674, 674, 687, 709], "ζ = 1/2*": [32, 40, 42, 42, 42, 48, 48, 48, 59, 59, 59, 60, 68, 70, 77, 77, 77, 81, 81, 81, 96, 96, 96, 104, 109, 109, 109, 115, 115, 115, 121, "…", 594, 594, 594, 594, 614, 614, 614, 678, 678, 678, 709], "ζ = 1": [26, 26, 26, 43, 43, 43, 49, 49, 58, 58, 58, 67, 67, 67, 83, 83, 83, 92, 92, 94, 99, 99, 99, 104, 104, 104, 111, 116, 116, 116, 117, 117, 123, 123, 123, 127, 127, 127, "…", 607, 607, 607, 610, 610, 651, 674, 674, 674, 709]}}, "density_of_states": {"bin_width_cm-1": 40, "percent_of_modes": [4, 13, 15, 10, 6, 5, 6, 5, 7, 6, 0, 5, 3, 4, 4, 4, 2, 2]}, "mean_frequency_cm-1": 271, "mean_frequency_by_element_cm-1": {"Bi": 105, "Ge": 280, "O": 371}, "debye_temperature_of_the_mean_frequency_K": 520, "widest_gap_cm-1": 46, "branch_groups": [{"branches": 75, "range_cm-1": [0, 393], "kinetic_energy_percent": {"O": 50, "Bi": 47}}, {"branches": 8, "range_cm-1": [439, 501], "kinetic_energy_percent": {"O": 97}}, {"branches": 12, "range_cm-1": [526, 651], "kinetic_energy_percent": {"O": 96}}, {"branches": 3, "range_cm-1": [671, 687], "kinetic_energy_percent": {"O": 82, "Ge": 17}}, {"branches": 1, "range_cm-1": [709, 709], "kinetic_energy_percent": {"O": 100}}], "zero_point_energy_meV_per_atom": 50.4, "vibrational_free_energy_meV_per_atom": {"50 K": 50, "100 K": 46, "200 K": 29, "298 K": 4, "600 K": -112, "1000 K": -323}, "vibrational_entropy_J_per_K_mol_atoms": {"50 K": 4.2, "100 K": 10.4, "200 K": 20.7, "298 K": 28.5, "600 K": 44.2, "1000 K": 56.5}, "isochoric_heat_capacity_J_per_K_mol_atoms": {"50 K": 6.5, "100 K": 11.8, "200 K": 17.9, "298 K": 20.8, "600 K": 23.7, "1000 K": 24.5}, "isochoric_specific_heat_at_298_K_J_per_g_K": 0.237, "mean_on_site_force_constant_N_per_m": {"Bi": 221, "Ge": 531, "O": 157}, "rms_displacement_along_one_axis_at_298_K_Å": {"Bi": 0.095, "Ge": 0.084, "O": 0.109}, "rms_displacement_along_one_axis_at_0_K_Å": {"Bi": 0.033, "Ge": 0.038, "O": 0.063}}, "structure": {"cell": {"a": 10.191}, "sites": [["Bi", "24f", 0.0165, 0.1762, 0.6813], ["Ge", "2a", 0, 0, 0], ["O", "8c", 0.1004, 0.1004, 0.1004], ["O", "8c", 0.3049, 0.3049, 0.3049], ["O", "24f", 0.0127, 0.3663, 0.2514]], "relaxed_in": "r²SCAN", "starting_structure": "a measured one from the Crystallography Open Database"}, "ground_state": {"method": "r²SCAN", "program": "dft", "energy_above_hull_meV_per_atom": 0, "magnetic_order": "none"}, "notes_on_the_results": {"notes": ["The optical frequencies at Γ are without the shift of the longitudinal modes, which takes none above the highest.", "The zone's boundary is listed only where a wave doubles the cell. The softest mode there has 94% of its kinetic energy on Bi. Bi moves furthest.", "The remaining notes are on the crystal's structure and ground state.", "The ground state's band edges weren't searched for again with spin–orbit coupling, so its gap with that may be too wide.", "Without spin–orbit coupling, a wide gap in r²SCAN of an oxide of Bi is typically within about 10% of the measured edge of absorption."]}, "run_times": {"this_property": ["r²SCAN single point (33 atoms, 32 k-points): 33 s on 4 vCPUs (AMD EPYC).", "r²SCAN single point, 77 runs: from 21 s (33 atoms, 32 k-points) to 80 s (66 atoms, 16 k-points) on 16 vCPUs (AMD EPYC), summing to 70 min.", "r²SCAN DFPT permittivity and Born charges with their ground state (33 atoms, 3×3×3 k-mesh, further k-points of its own for the field's response): 5 s on one H100 GPU.", "phonopy, phonon spectrum and thermal properties from given force constants (33 atoms): 5 s on 4 vCPUs (AMD EPYC).", "phonopy, phonon density of states from given force constants (33 atoms): 3 s on 4 vCPUs (AMD EPYC).", "phonopy, phonon dispersion from given force constants (33 atoms): 2 s on 4 vCPUs (AMD EPYC).", "Together these used 19 vCPU-hours and 5 s of an H100."]}}